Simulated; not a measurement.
{"material": "amorphous Sb₃₆Ge₂₈S₁₉Te₁₇", "nominal_atomic_percent": {"Ge": 28.0, "S": 19.0, "Sb": 36.0, "Te": 17.0}, "how_its_cells_were_made": "A learned potential (a NEP) cooled 6 melts of about 100 atoms (starting temperature 1200 K) at 0.7 K/ps, under 0.3 GPa, and another, PET-MAD, annealed them. VASP, in r²SCAN+rVV10 without spin, then relaxed each glass's atoms and volume at 0 K. The melts were cooled under a load, which was chosen to bring six trial glasses near their measured densities. So fast a quench leaves more disorder than a real glass has, and the composition may really crystallise or unmix.", "cell": "Number 3 of 6. One cell's values scatter about the glass's.", "atoms_in_the_cell": {"Ge": 28, "S": 19, "Sb": 36, "Te": 17}, "structure": {"method": "A learned potential's quench, last relaxed in r²SCAN+rVV10 by our DFT code.", "cubic_cell_side_angstrom": 14.243, "positions_angstrom": {"Ge": [[10.3, 2.32, 1.84], [13.99, 9.28, 4.28], [4.26, 14.19, 5.51], [3.83, 11.3, 13.13], [12.98, 2.28, 13.94], [4.6, 4.97, 0.51], [7.32, 6.9, 2.59], [5.39, 5.33, 2.85], [13.08, 11.59, 4.42], [9.77, 1.2, 10.57], [12.99, 4.52, 4.1], [10.58, 13.7, 4.89], [6.14, 13.53, 3.92], [9.74, 10.74, 1.54], [12.65, 7.49, 5.33], [8.87, 13.99, 13.95], [6.19, 11.51, 10.64], [2.32, 4.45, 9.35], [10.92, 0.0, 2.54], [10.97, 2.54, 12.41], [3.22, 10.82, 3.12], [12.07, 7.83, 9.38], [9.03, 3.9, 3.24], [11.41, 4.95, 11.84], [14.19, 0.26, 0.62], [7.49, 12.24, 12.81], [12.93, 12.88, 2.13], [11.62, 11.62, 12.83]], "S": [[4.63, 13.38, 7.57], [9.17, 10.68, 13.44], [8.95, 5.58, 1.71], [10.88, 11.45, 4.97], [11.03, 13.84, 13.4], [11.29, 6.59, 13.4], [13.77, 5.71, 6.03], [6.07, 6.09, 13.39], [12.12, 11.05, 1.03], [10.57, 4.08, 4.94], [9.55, 2.04, 8.45], [12.15, 3.54, 1.4], [3.22, 5.46, 11.25], [8.42, 7.59, 4.47], [5.73, 11.99, 0.06], [11.87, 6.71, 3.3], [9.06, 13.05, 1.87], [10.63, 9.17, 10.59], [13.26, 9.57, 8.32]], "Sb": [[3.23, 9.57, 9.41], [6.49, 7.31, 5.92], [1.48, 7.78, 7.91], [1.96, 13.39, 4.32], [3.0, 8.8, 12.23], [6.52, 3.13, 3.99], [0.58, 12.08, 6.46], [12.58, 12.98, 9.1], [1.71, 0.44, 8.65], [8.75, 2.43, 13.94], [2.7, 1.49, 12.79], [0.77, 3.71, 12.87], [3.52, 6.94, 3.92], [2.04, 9.64, 5.62], [1.2, 5.73, 2.68], [13.66, 7.94, 2.0], [10.05, 12.75, 10.44], [0.11, 1.49, 4.46], [1.12, 2.64, 6.88], [3.78, 8.57, 1.57], [2.13, 5.97, 0.01], [6.59, 9.27, 1.43], [3.86, 2.57, 5.96], [9.45, 7.73, 12.2], [13.75, 1.07, 10.51], [5.2, 7.41, 9.65], [5.14, 2.69, 13.52], [7.34, 0.83, 8.15], [13.74, 5.37, 10.51], [0.27, 10.84, 10.06], [8.79, 12.56, 7.86], [5.89, 10.81, 3.89], [2.58, 0.47, 1.34], [10.02, 4.89, 7.35], [6.2, 11.27, 7.87], [5.59, 4.65, 11.41]], "Te": [[2.06, 11.79, 0.77], [0.1, 9.0, 12.18], [7.15, 4.7, 6.87], [3.63, 5.93, 7.41], [7.18, 1.14, 11.06], [9.21, 5.43, 10.45], [2.6, 2.88, 3.23], [3.88, 2.21, 9.27], [10.59, 7.78, 6.97], [7.49, 8.45, 8.3], [6.09, 1.03, 1.91], [12.58, 3.43, 8.87], [0.06, 13.16, 12.6], [8.2, 0.51, 5.2], [12.23, 0.67, 6.44], [6.23, 9.14, 11.8], [4.02, 12.96, 11.14]]}}, "density": {"method": "The volume that VASP's r²SCAN+rVV10 gave after the learned potential's quench.", "known_error": "It was about 4% under the measured density in 32 chalcogenide glasses and films.", "g_per_cm3": 5.28}, "thermal_conductivity": {"method": "Calculated by the harmonic theory of Allen and Feldman, in r²SCAN+rVV10 without spin, by our plane-wave PAW DFT code. That relaxed the cell's atoms again at its volume, to 0.003 eV/Å, and found its force constants by perturbation theory, at 300 eV and Γ. They were interpolated to 4×4×4 wavevectors. The long-ranged forces of the Born charges are left out in this cell, where the filled and empty levels at that k-point, which may be a defect's, lie within 0.5 eV, and the levels there are smeared by 0.05 eV. A mode's diffusivity sums its couplings to the others by the heat flux, and we gave that sum's delta function a Gaussian's standard deviation of 0.4 meV, which is four spacings of the lower half of the modes. The modes have Bose–Einstein statistics, and the structure is frozen at every temperature. Anharmonicity, the long free paths of sound waves, any electrons' heat and a film's interfaces are left out.", "known_error": "It usually reads low, and it failed its check on changes. For about 35 chalcogenide glasses and films at room temperature, it gave a median of about 0.75 of the measured value, and 0.6 to 1.15 for eight in ten. Most bulk selenides read about 0.7, as did Ge₂Sb₂Te₅, the best-measured film, while one laboratory's films and two Te-rich glasses mostly read high. It followed the changes among bulk Ge–Ga–Se glasses, but among like tellurides it did worse than assuming none. Other temperatures are unchecked, and many such glasses soften or crystallise below 600 K.", "at_300_k_w_per_m_k": 0.172, "along_x_y_and_z_at_300_k_w_per_m_k": [0.174, 0.177, 0.166], "by_temperature_w_per_m_k": {"100 K": 0.158, "150 K": 0.166, "200 K": 0.169, "250 K": 0.171, "300 K": 0.172, "400 K": 0.173, "500 K": 0.173, "600 K": 0.174}}, "run_times": ["r²SCAN+rVV10 relaxation, perturbation theory and Allen–Feldman sums in our DFT code (100 atoms): 931 s on 16 vCPUs (AMD EPYC)."]}